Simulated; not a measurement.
{"material": "amorphous SiO₂/largely crystalline HfO₂ with an oxide layer of 75% Th and 25% Mo", "family": "dipole layers between amorphous silica and largely crystalline hafnia", "design": {"dopant": "Mo", "codopant": "Th", "share": 75}, "added_cations_1e14_per_cm2": {"Mo": 1.81, "Th": 5.44}, "method": "Learned potentials made this structure. NEP89 quenched the two films, and PET-MAD relaxed them, and then, with every mass set to 25 u, melted the middle of the stack at 5000 K, held it at 3200 K for 4.5 ps, cooled it to 1400 K in 9 ps and then to 100 K, and relaxed it. r²SCAN at 500 eV (PAW, Γ point, dipole correction) then relaxed it for up to 12 steps, towards 0.12 eV/Å. Atoms tagged 0 stayed where the potentials put them, and those tagged 2 moved as one body. The undoped stacks' and crystalline oxides' values were calculated beforehand in the DFT code, with the same PAW files. A threshold shift is the vacuum step of a blank, which is the same stack with a layer of HfO₂, less this stack's.", "check_against_measurements": "This method missed its check: for six elements, differences between mean shifts were 0.32 V off, where 0.25 was allowed and predicting no change gives 0.44. That supports a large change's direction, and not its size. The other quantities are unchecked. No measured shift was compared for Mo. No measured shift was compared for Th.", "limits": "There is no silicon channel, gate metal or fixed charge, and the layer was put at the interface by hand. The potentials have no explicit long-range electrostatics. PET-MAD's energies favour large dipoles more than r²SCAN's do, so it probably exaggerates differences between layers. The slab's free faces can set its gap. The melt's height is fixed by an assumed volume for each oxide, which the added thickness mostly repeats.", "note": "This is one small glass. Its step scatters from glass to glass by 0.6 to 1.2 V, depending on the layer, so only the mean of many is a prediction. A state's shares are as the DFT code divides it among the atoms, and another division would give other shares.", "zero_of_the_shifts": "The blank only adds HfO₂ to HfO₂, which should shift nothing, yet its vacuum step lies 0.26 ± 0.05 V from that of the stack with no layer, for an unknown cause. So the zero of these shifts is unsure by about that much, and those from the blank were mostly more negative than the measured ones.", "threshold_shift_of_all_cells_V": {"mean": -0.302, "standard_error": 0.068, "cells": 125, "mean_from_the_stack_with_no_layer": -0.033}, "r2SCAN": {"vacuum_step_hafnia_less_silica_eV": -0.657, "slab_gap_eV": 1.623, "highest_filled_state_shares": {"Si": 0.0, "O": 0.96, "Hf": 0.04, "Th": 0.0, "Mo": 0.0}, "lowest_empty_state_shares": {"Si": 0.02, "O": 0.37, "Hf": 0.0, "Th": 0.02, "Mo": 0.59}, "threshold_shift_V": -1.037, "largest_force_left_eV_per_angstrom": 0.109, "dopants": {"Mo": {"effective_coordination_number": 4.58, "oxygen_bond_angstrom": 1.834, "share_of_its_oxygens_on_Si": 0.4, "share_of_its_oxygens_on_Hf": 0.1}, "Th": {"effective_coordination_number": 4.84, "oxygen_bond_angstrom": 2.274, "share_of_its_oxygens_on_Si": 0.47, "share_of_its_oxygens_on_Hf": 0.47}}, "Si_O_Si_bridges": 39, "oxygens_on_one_Si": 18, "O_O_bonds": 0}, "structure_from_the_learned_potentials": {"cell_angstrom": [10.5, 10.5, 30.0], "elements": "Si O O O O O Si O O O O O Si Si O Si O O O Si O O O Si O Si Si Si O O Si Si O Si Si Si O O O Si Si O Si O O Si O O O O O Si O Si O O O O Si O Si O Si O O O O O O O O O O O O O O O Hf Hf O O O O O Hf Hf Hf Hf O O O O O O O Hf O Hf Hf O Hf O Hf Hf O O O O O Hf O O O O O O Hf O O O Hf O O Hf Hf O Hf O O Hf O Hf Hf O Hf O O O O O O Hf Hf Th Th O O O O Th O Mo Th O O O O O O O Mo O O O O O Th Th O", "tags": "11011111001111111000010010000111011000100000100000101010101000101110011111122212122121211121221121222221222111211212211212111112221221221112221111111111111111111111111111", "positions_angstrom": [[0.308, 2.593, 11.598], [2.593, 4.633, 13.015], [5.498, 1.942, 7.831], [8.172, 9.334, 10.786], [9.644, 2.396, 12.692], [6.115, 8.309, 12.059], [2.49, 6.699, 9.467], [5.844, 0.094, 14.154], [8.62, 5.064, 6.731], [3.021, 6.167, 8.037], [1.16, 9.393, 11.756], [4.608, 1.78, 12.582], [6.583, 9.225, 10.804], [8.292, 3.278, 12.841], [1.748, 3.797, 18.264], [9.572, 9.581, 15.004], [0.514, 4.208, 11.448], [2.45, 4.68, 5.828], [6.457, 4.384, 8.06], [3.416, 8.642, 6.292], [3.221, 0.674, 7.471], [8.152, 5.783, 9.36], [1.993, 8.897, 7.088], [6.089, 3.212, 7.008], [7.971, 3.924, 11.362], [8.752, 9.887, 7.353], [2.376, 6.126, 6.522], [6.188, 8.374, 7.843], [5.011, 3.895, 6.005], [3.882, 1.568, 9.955], [4.286, 2.612, 16.067], [4.501, 0.812, 11.251], [9.232, 0.253, 6.054], [7.699, 5.443, 10.904], [1.755, 5.194, 11.789], [0.744, 7.982, 7.614], [3.233, 3.182, 7.824], [9.786, 8.64, 7.526], [0.998, 7.445, 9.157], [7.53, 5.58, 7.847], [8.826, 3.444, 6.632], [0.48, 1.343, 7.671], [0.002, 1.269, 6.111], [3.533, 9.895, 5.262], [4.368, 4.195, 16.5], [3.462, 3.5, 6.224], [7.404, 2.807, 6.161], [4.726, 8.61, 7.225], [8.807, 0.345, 8.672], [3.287, 2.171, 5.317], [3.989, 6.857, 12.536], [3.953, 1.818, 8.372], [3.263, 7.881, 10.259], [2.821, 0.724, 5.864], [5.606, 2.502, 15.066], [9.991, 2.781, 5.704], [3.573, 10.118, 11.814], [9.069, 2.975, 8.174], [5.608, 6.798, 12.376], [6.768, 6.92, 7.425], [9.789, 1.638, 8.731], [0.836, 6.633, 6.684], [5.834, 1.624, 13.704], [7.237, 9.408, 7.179], [5.943, 0.213, 10.88], [10.374, 1.91, 10.19], [1.606, 1.848, 12.173], [3.229, 7.18, 5.611], [1.272, 0.677, 5.35], [6.134, 5.841, 11.16], [7.166, 2.146, 13.04], [6.09, 8.524, 9.429], [8.754, 1.939, 21.109], [6.361, 5.927, 19.824], [9.173, 0.219, 18.878], [9.962, 5.336, 24.689], [1.905, 5.342, 24.728], [7.473, 3.594, 22.92], [2.818, 10.056, 19.778], [0.757, 0.086, 24.309], [4.478, 6.611, 18.27], [9.999, 3.586, 22.732], [1.906, 8.836, 24.728], [6.674, 3.057, 18.266], [4.706, 5.348, 24.67], [10.115, 0.478, 20.704], [3.337, 8.841, 23.194], [9.749, 3.653, 20.557], [3.385, 8.146, 17.39], [8.442, 0.094, 15.666], [4.708, 1.847, 24.672], [0.937, 4.839, 20.648], [9.999, 7.088, 22.732], [4.748, 7.093, 22.712], [0.839, 2.138, 20.508], [6.232, 0.836, 20.332], [8.59, 5.344, 23.216], [9.991, 5.591, 16.946], [8.589, 1.844, 23.216], [0.757, 7.089, 24.311], [7.475, 7.096, 22.921], [5.998, 0.096, 24.304], [4.706, 8.845, 24.668], [1.425, 6.833, 20.741], [0.758, 3.588, 24.311], [2.219, 0.088, 22.91], [4.747, 3.591, 22.716], [6.345, 8.322, 20.698], [10.071, 7.048, 19.927], [3.26, 5.624, 20.943], [5.999, 3.595, 24.303], [0.922, 9.521, 20.288], [3.122, 8.466, 21.101], [7.146, 5.346, 24.733], [3.37, 1.507, 20.179], [2.221, 3.591, 22.914], [9.962, 8.844, 24.688], [6.313, 9.799, 15.928], [0.406, 10.467, 14.714], [1.908, 1.837, 24.728], [8.575, 6.389, 11.889], [5.999, 7.096, 24.301], [3.025, 2.263, 15.123], [1.313, 6.795, 12.089], [4.715, 7.25, 20.261], [5.706, 4.959, 18.129], [8.61, 5.226, 21.112], [3.338, 1.84, 23.196], [7.149, 1.847, 24.738], [7.471, 0.097, 22.922], [2.503, 3.576, 20.087], [7.146, 8.847, 24.734], [3.337, 5.343, 23.196], [7.206, 9.826, 19.604], [2.218, 7.091, 22.909], [8.589, 8.846, 23.215], [8.684, 9.167, 21.019], [7.002, 5.357, 16.712], [8.076, 8.093, 18.629], [4.746, 0.094, 22.715], [9.966, 1.838, 24.685], [9.997, 0.084, 22.729], [8.032, 7.06, 20.387], [5.209, 1.877, 19.045], [2.253, 0.664, 13.852], [8.099, 6.295, 15.132], [9.163, 8.71, 13.674], [8.377, 4.336, 14.04], [10.223, 2.752, 16.152], [9.526, 3.364, 18.594], [9.769, 8.175, 11.601], [9.9, 8.386, 16.079], [0.533, 4.163, 16.904], [8.422, 1.896, 17.343], [1.612, 4.593, 15.624], [6.001, 6.185, 13.835], [2.758, 8.731, 13.778], [4.435, 9.064, 19.077], [2.074, 9.697, 17.934], [7.077, 8.078, 15.692], [6.691, 0.267, 17.762], [2.657, 8.386, 12.061], [1.924, 7.281, 18.897], [4.393, 3.73, 19.334], [4.323, 1.576, 17.281], [2.753, 6.993, 15.918], [2.488, 5.358, 10.35], [10.394, 8.48, 18.225], [3.657, 5.58, 14.682], [4.481, 9.233, 16.221]]}, "structure_after_r2SCAN": {"cell_angstrom": [10.5, 10.5, 30.0], "elements": "Si O O O O O Si O O O O O Si Si O Si O O O Si O O O Si O Si Si Si O O Si Si O Si Si Si O O O Si Si O Si O O Si O O O O O Si O Si O O O O Si O Si O Si O O O O O O O O O O O O O O O Hf Hf O O O O O Hf Hf Hf Hf O O O O O O O Hf O Hf Hf O Hf O Hf Hf O O O O O Hf O O O O O O Hf O O O Hf O O Hf Hf O Hf O O Hf O Hf Hf O Hf O O O O O O Hf Hf Th Th O O O O Th O Mo Th O O O O O O O Mo O O O O O Th Th O", "tags": "11011111001111111000010010000111011000100000100000101010101000101110011111122212122121211121221121222221222111211212211212111112221221221112221111111111111111111111111111", "positions_angstrom": [[0.303, 2.544, 11.601], [2.676, 4.519, 12.925], [5.498, 1.942, 7.831], [8.187, 9.222, 10.715], [9.607, 2.312, 12.646], [6.119, 8.239, 12.041], [2.472, 6.669, 9.464], [5.767, -0.031, 14.078], [8.62, 5.064, 6.731], [3.021, 6.167, 8.037], [1.169, 9.263, 11.802], [4.579, 1.708, 12.556], [6.598, 9.164, 10.793], [8.242, 3.174, 12.782], [1.772, 3.569, 18.189], [9.56, 9.452, 14.916], [0.494, 4.166, 11.493], [2.45, 4.68, 5.828], [6.457, 4.384, 8.06], [3.416, 8.642, 6.292], [3.221, 0.674, 7.471], [8.146, 5.77, 9.37], [1.993, 8.897, 7.088], [6.089, 3.212, 7.008], [7.899, 3.829, 11.305], [8.752, 9.887, 7.353], [2.376, 6.126, 6.522], [6.188, 8.374, 7.843], [5.011, 3.895, 6.005], [3.892, 1.53, 9.948], [4.284, 2.437, 16.068], [4.516, 0.752, 11.223], [9.232, 0.253, 6.054], [7.648, 5.371, 10.897], [1.767, 5.127, 11.779], [0.744, 7.982, 7.614], [3.233, 3.182, 7.824], [9.786, 8.64, 7.526], [0.982, 7.428, 9.158], [7.53, 5.58, 7.847], [8.826, 3.444, 6.632], [0.48, 1.343, 7.671], [0.002, 1.269, 6.111], [3.533, 9.895, 5.262], [4.368, 3.997, 16.542], [3.462, 3.5, 6.224], [7.404, 2.807, 6.161], [4.726, 8.61, 7.225], [8.807, 0.345, 8.672], [3.287, 2.171, 5.317], [3.966, 6.849, 12.55], [3.953, 1.818, 8.372], [3.246, 7.833, 10.26], [2.821, 0.724, 5.864], [5.584, 2.368, 15.031], [9.991, 2.781, 5.704], [3.595, 10.013, 11.728], [9.069, 2.975, 8.174], [5.594, 6.732, 12.358], [6.768, 6.92, 7.425], [9.789, 1.638, 8.731], [0.836, 6.633, 6.684], [5.808, 1.504, 13.669], [7.237, 9.408, 7.179], [5.97, 0.162, 10.886], [10.389, 1.898, 10.175], [1.589, 1.768, 12.149], [3.229, 7.18, 5.611], [1.272, 0.677, 5.35], [6.078, 5.783, 11.113], [7.14, 2.02, 12.998], [6.05, 8.498, 9.424], [8.786, 1.651, 21.016], [6.385, 5.644, 19.8], [9.213, -0.087, 18.765], [9.982, 5.041, 24.608], [1.925, 5.047, 24.647], [7.493, 3.299, 22.839], [2.812, 9.789, 19.728], [0.777, -0.208, 24.228], [4.524, 6.376, 18.217], [10.02, 3.291, 22.651], [1.926, 8.54, 24.647], [6.694, 2.799, 18.155], [4.727, 5.053, 24.589], [10.117, 0.163, 20.62], [3.358, 8.546, 23.113], [9.795, 3.366, 20.501], [3.434, 7.917, 17.342], [8.408, -0.046, 15.547], [4.728, 1.552, 24.591], [0.973, 4.551, 20.591], [10.019, 6.793, 22.651], [4.768, 6.798, 22.63], [0.862, 1.827, 20.4], [6.318, 0.577, 20.249], [8.61, 5.049, 23.135], [10.03, 5.519, 16.961], [8.61, 1.549, 23.135], [0.778, 6.794, 24.23], [7.495, 6.801, 22.84], [6.018, -0.199, 24.223], [4.727, 8.55, 24.587], [1.463, 6.552, 20.666], [0.779, 3.292, 24.23], [2.239, -0.207, 22.829], [4.767, 3.296, 22.634], [6.374, 8.044, 20.626], [10.099, 6.76, 19.874], [3.29, 5.346, 20.866], [6.02, 3.3, 24.222], [0.929, 9.211, 20.209], [3.128, 8.174, 21.022], [7.167, 5.051, 24.652], [3.415, 1.229, 20.107], [2.242, 3.296, 22.832], [9.982, 8.549, 24.607], [6.285, 9.646, 15.836], [0.408, 10.347, 14.724], [1.929, 1.542, 24.647], [8.514, 6.281, 11.924], [6.02, 6.8, 24.219], [3.011, 2.195, 15.112], [1.344, 6.724, 12.114], [4.74, 6.98, 20.217], [5.745, 4.712, 18.111], [8.637, 4.926, 21.036], [3.359, 1.545, 23.115], [7.17, 1.552, 24.657], [7.491, -0.198, 22.841], [2.538, 3.298, 20.016], [7.167, 8.552, 24.653], [3.358, 5.048, 23.115], [7.208, 9.525, 19.508], [2.239, 6.796, 22.828], [8.609, 8.551, 23.134], [8.702, 8.896, 20.931], [6.974, 5.206, 16.659], [8.105, 7.778, 18.553], [4.766, -0.201, 22.634], [9.987, 1.543, 24.604], [10.018, -0.211, 22.648], [8.067, 6.769, 20.334], [5.25, 1.609, 18.993], [2.221, 0.598, 13.849], [8.123, 6.16, 15.135], [9.207, 8.665, 13.525], [8.324, 4.229, 13.974], [10.173, 2.687, 16.071], [9.565, 3.193, 18.519], [9.772, 8.011, 11.513], [9.829, 8.211, 15.95], [0.53, 4.035, 16.89], [8.479, 1.652, 17.317], [1.624, 4.495, 15.628], [5.978, 6.05, 13.777], [2.802, 8.737, 13.778], [4.453, 8.834, 19.041], [2.077, 9.407, 17.878], [7.01, 7.928, 15.542], [6.701, 0.018, 17.691], [2.698, 8.338, 12.079], [1.946, 6.979, 18.81], [4.436, 3.458, 19.292], [4.344, 1.339, 17.218], [2.856, 6.851, 15.78], [2.433, 5.309, 10.309], [10.405, 8.116, 18.13], [3.738, 5.326, 14.671], [4.486, 9.082, 16.209]]}, "run_times": ["melt and quench of 2 cells with the learned potential PET-MAD, 64 runs (170 atoms): 2,316 to 6,025 s each on 4 vCPUs (AMD EPYC, Intel Xeon).", "r²SCAN relaxation, 127 runs (170 atoms): 137 to 1,621 s each on 16 vCPUs (AMD EPYC, Intel Xeon).", "HSE06 single point, 4 runs (170 atoms): 528 to 2,302 s each on 16 vCPUs (AMD EPYC, Intel Xeon)."]}